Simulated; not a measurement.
{"formula": "SrPd2InGe", "space_group": "P4/nmm", "property": "electric field gradients and quadrupole couplings", "method": {"name": "r²SCAN", "program": "our DFT code", "known_error": "In our tests on 74 crystals, 83 quadrupole couplings of various elements lay typically 10% from the measured ones, and within 25% four times in five, though small ones can be far off."}, "notes": ["The gradients are for atoms at rest. Vzz is the tensor's principal value of largest size. A coupling is the size of eQVzz/h, for the isotope's tabulated quadrupole moment Q (Stone, IAEA, INDC(NDS)-0833, 2021). A site's number counts its element's sites in the structure's order.", "Spin–orbit coupling is left out, which can move the gradients at and beside In. In our tests it moved some heavy elements' by next to nothing, and Bi's in Bi₂Se₃ by over half."], "caution": "Some of these results are doubtful; see the notes after them.", "values": {"sites": {"Sr": {"Vzz_1e21_V_per_m2": 1.95, "asymmetry": 0.0, "isotope": "87Sr", "quadrupole_coupling_size_MHz": 14.4, "highest_NQR_line_MHz": 2.4}, "Pd1": {"Vzz_1e21_V_per_m2": 5.56, "asymmetry": 0.0, "isotope": "105Pd", "quadrupole_coupling_size_MHz": 88.7, "highest_NQR_line_MHz": 26.6}, "Pd2": {"Vzz_1e21_V_per_m2": -3.69, "asymmetry": 0.0, "isotope": "105Pd", "quadrupole_coupling_size_MHz": 58.8, "highest_NQR_line_MHz": 17.7}, "In": {"Vzz_1e21_V_per_m2": -5.82, "asymmetry": 0.0, "Vzz_axis": "along c", "isotope": "115In", "quadrupole_coupling_size_MHz": 109, "highest_NQR_line_MHz": 18.1}, "Ge": {"Vzz_1e21_V_per_m2": -1.74, "asymmetry": 0.0, "isotope": "73Ge", "quadrupole_coupling_size_MHz": 8.26, "highest_NQR_line_MHz": 1.38}}}, "structure": {"origin_choice": 2, "cell": {"a": 4.447, "c": 10.773}, "sites": [["Sr", "2c", 0.25, 0.25, 0.2342], ["Pd", "2a", 0.75, 0.25, 0], ["Pd", "2c", 0.25, 0.25, 0.6547], ["In", "2b", 0.75, 0.25, 0.5], ["Ge", "2c", 0.25, 0.25, 0.8867]], "relaxed_in": "r²SCAN", "starting_structure": "a guess, made by putting other elements into another crystal's structure, and relaxing or resizing it with learned potentials"}, "ground_state": {"method": "r²SCAN", "program": "our DFT code", "energy_above_hull_meV_per_atom": 0, "magnetic_order": "none"}, "notes_on_the_results": {"notes": ["By Löwdin's projections, In's p orbital along the axis of Vzz holds 0.79 electrons, and the two across it 0.65 each on average. These counts move charge from anions to cations, so they compare only between sites with like neighbours, and to about 0.03 electron. In our tests an imbalance of under 0.2 electron followed the gradient poorly.", "The gradient at Pd1 and Pd2 is what is left of large parts that cancel. In our repeats of gradients over 0.3 × 10²¹ V/m² that passed our other checks, our DFT code's and VASP's sizes differed by over a quarter at 3 of 36 sites of Pd and 12 of 55 of Pt.", "At Sr, Pd1, Pd2 and Ge, a coarser mesh of k-points may change the gradient by up to a quarter, or by 0.04 × 10²¹ V/m² where it is small."]}, "run_times": {"this_property": ["Our DFT code, r²SCAN single point with electric field gradients (10 atoms, 1,960 k-points): 18 s on 16 vCPUs (AMD EPYC).", "Our DFT code, r²SCAN single point with electric field gradients (10 atoms, 864 k-points): 31 s on 4 vCPUs (AMD EPYC).", "Our DFT code, r²SCAN single point (10 atoms, 384 k-points): 26 s on 4 vCPUs (AMD EPYC).", "Together these used 8.6 vCPU-minutes."]}}